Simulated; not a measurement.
{"fragment": "BHI2", "formula": "BHI2", "face": "Mo(111)", "about": "Part of a network of reactions for the thermal atomic layer deposition of Mo on itself. The slab was cut from the crystal at rev-vdW-DF2's lattice (a = 3.149 Å), and is 9.7 Å thick, with its lowest 50% of atoms held. In rev-vdW-DF2 its surface energy is 8% above that of the lowest face that was tried, (110). In rev-vdW-DF2's tests of this slab with Cl, CO and an adatom, a finer k-mesh than the energies' moved an energy of adsorption by up to 0.03 eV (1.5%), a wider cell (where the site was the same) by 0.010 eV (0.6%), and more held layers by 0.06 eV (3.7%), where the percentages are of those energies' mean size.", "method": "Plane-wave PAW DFT. rev-vdW-DF2 made the structures and vibrations, from starts that learned potentials proposed, and r²SCAN+rVV10, optB88-vdW and RPBE are single points on those structures. optB88-vdW is close kin to rev-vdW-DF2, so their agreement shows little, and RPBE has no dispersion, so it binds large fragments too weakly. A star marks what is adsorbed. Each fragment is alone in its cell on a clean face, where a film that grows is crowded and rough. Energies are electronic, with no zero-point energy unless they say so. The slab is Mo84, with its lowest 42 atoms held, in a cell of 1.20 nm² by 27.5 Å, with a dipole correction. Its k-mesh is 2×2 shifted for structures and 3×3 shifted for energies, which are extrapolated from a Gaussian smearing of 0.2 eV. Each energy had a search for lower electronic states. rev-vdW-DF2's also tested for a magnet, and the other methods have spin only where it found one. Free molecules and solids were relaxed in rev-vdW-DF2 too, in cells and meshes of their own, and each method has one cutoff for them and the slab. Atoms count as bonded within 1.22 times the sum of their covalent radii plus 0.1 Å, and hollows of different stacking aren't told apart. Wavenumbers are with the slab held still, so by the reduced mass the stretch of a bond to one of its atoms is too low, by up to about half where that atom is much the lighter.", "search": "The learned potential PET-MAD relaxed 112 starts, which were made by docking it at random sites. It then tried 64 changes to the lowest. Another learned potential relaxed 144 more starts. DFT relaxed 5 of the proposed structures.", "known_errors": ["Against 9 binding energies of H, O and small molecules on Ru, Rh and Ir, derived from measurements, the mean absolute error was 0.33 eV (29% of the mean size) in rev-vdW-DF2, 0.49 (43%) in r²SCAN+rVV10, 0.33 (29%) in optB88-vdW and 0.29 (25%) in RPBE. In rev-vdW-DF2, all of them were too strong. RPBE's error is mostly that of NH₃ and two alkanes, which it binds too weakly or not at all. In rev-vdW-DF2, 7 differences between them of over 0.2 eV (0.61 on average) were 25% off, and 100% had the right sign. So rev-vdW-DF2 missed our pass mark (0.2 eV and 25%, with differences under 50% off and 85% right in sign). Trends between faces are barely tested. No measured case had a halogen, a precursor or a large ligand, or was on Mo or a compound.", "A random 75 early fragments were searched again, about three times as hard and from another seed. In rev-vdW-DF2 that found a state over 0.1 eV lower (3% of a mean formation energy) in 6 of them, by at most 0.8 eV. The larger ones among them had had about 50 to 65 starts on PET-MAD, where later ones have 112."], "first_starts_that_became_something_else_on_PET-MAD": {"BH* + 2 I*": 109, "B* + H* + 2 I*": 1, "BI* + H* + I*": 1}, "adsorption_energy_eV": {"reaction": "BHI2(g) → BHI2*", "rev-vdW-DF2": -1.24, "r²SCAN+rVV10": -1.52, "optB88-vdW": -1.24, "RPBE": -0.27, "range": "1.25 eV, 117% of their mean size (0.28 eV without RPBE)", "signs": "agree"}, "formation_energy_eV": {"reaction": "2 HI(g) + BH3(g) → BHI2* + 2 H2(g)", "rev-vdW-DF2": -2.51, "r²SCAN+rVV10": -2.78, "optB88-vdW": -2.5, "RPBE": -1.42, "range": "1.36 eV, 59% of their mean size (0.28 eV without RPBE)", "signs": "agree"}, "desorption": {"about": "Whole, by detailed balance with an ideal gas, assuming that every collision sticks with no barrier, on 15 sites a nm². It may react sooner. The adsorbate's atoms vibrate harmonically on a rigid slab, with imaginary modes and those under 50 cm⁻¹ raised to that, which understates the entropy of what is loosely bound.", "°C": [200, 300, 400], "rev-vdW-DF2_zero_point_change_on_adsorbing_eV": -0.01, "free_energy_of_adsorption_at_10_Pa_eV": {"rev-vdW-DF2": [0.02, 0.28, 0.52], "r²SCAN+rVV10": [-0.26, 0.0, 0.24], "optB88-vdW": [0.03, 0.28, 0.52]}, "log10_rate_constant_per_s": {"rev-vdW-DF2": [4.0, 6.1, 7.5], "r²SCAN+rVV10": [1.0, 3.6, 5.4], "optB88-vdW": [4.0, 6.1, 7.5], "range": [3.0, 2.5, 2.1]}, "unbound_at_this_structure_or_too_weakly_bound_for_a_rate_in": ["RPBE"]}, "in_rev-vdW-DF2": {"bonded": "I to 3 Mo; I to 1 Mo", "bonds_to_the_slab_Å": {"I1–Mo(s)": [2.97, 3.0, 3.02], "I4–Mo(s)": [2.87]}, "own_bonds_Å": {"I1–B2": 2.18, "B2–H3": 1.19, "B2–I4": 2.13}, "bader_charge_e": -0.26, "bader_charges_e": {"I1": -0.26, "B2": 0.83, "H3": -0.57, "I4": -0.26}, "work_function_eV": {"clean": 4.27, "with_it": 3.98}, "d_band_centre_of_the_bonded_atoms_when_clean_eV": -0.12, "moment_of_the_cell_μB": 0.25, "largest_move_of_a_slab_atom_Å": 0.09, "wavenumbers_cm-1": "6 28 55 77 80 92 121 360 433 587 844 2632", "poses_and_their_eV_above_it_on_the_structures_mesh": [["I to 3 Mo; I to 1 Mo", 0.0], ["I to 1 Mo (×2)", 0.18]], "structure_Å": "I1 0.00 0.00 2.00; B2 1.11 1.13 3.50; H3 0.95 0.86 4.65; I4 2.48 2.65 2.91; Mo(s) 0.85 0.99 -0.67; Mo(s) -1.74 1.49 0.03; Mo(s) 1.70 -1.50 0.03; Mo(s) 2.55 2.98 0.06"}, "doubts": ["Some of these results are doubtful; see the notes after them."], "notes_on_the_results": {"doubts": ["In DFT 2 of its 5 starts didn't stay whole, and the lowest of those became BH* + 2 I*, so this minimum may be a high and short-lived one, whose energy is no guide to how strongly the face binds it."]}, "run_times": ["a search for a fragment's poses with the learned potential PET-MAD (88 atoms): 837 s on 16 vCPUs (AMD EPYC).", "relaxations with a learned potential, and not DFT (88 atoms): 28 s on one shared H100.", "rev-vdW-DF2 relaxation of a slab, 6 runs (84 to 88 atoms): 71 to 747 s each on 16 vCPUs (AMD EPYC, Intel Xeon).", "rev-vdW-DF2 single point on a slab, with a search for lower electronic states, 3 runs (84 to 88 atoms): 73 to 1,340 s each on 16 vCPUs (AMD EPYC, Intel Xeon).", "r²SCAN+rVV10 single point on a slab, with a search for lower electronic states, 2 runs (84 to 88 atoms): 220 to 3,239 s each on 16 vCPUs (AMD EPYC, Intel Xeon).", "optB88-vdW single point on a slab, with a search for lower electronic states, 2 runs (84 to 88 atoms): 70 to 813 s each on 16 vCPUs (AMD EPYC).", "RPBE single point on a slab, with a search for lower electronic states, 2 runs (84 to 88 atoms): 80 to 460 s each on 16 vCPUs (AMD EPYC).", "rev-vdW-DF2 force constants of an adsorbate by finite differences in the DFT code (88 atoms): 1,095 s on 16 vCPUs (Intel Xeon)."]}